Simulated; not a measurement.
{"material": "amorphous SiO₂/largely crystalline HfO₂ with an oxide layer of 75% Sr and 25% Tc", "family": "dipole layers between amorphous silica and largely crystalline hafnia", "design": {"dopant": "Tc", "codopant": "Sr", "share": 75}, "added_cations_1e14_per_cm2": {"Sr": 5.44, "Tc": 1.81}, "method": "Learned potentials made this structure. NEP89 quenched the two films, and PET-MAD relaxed them, and then, with every mass set to 25 u, melted the middle of the stack at 5000 K, held it at 3200 K for 4.5 ps, cooled it to 1400 K in 9 ps and then to 100 K, and relaxed it. r²SCAN at 500 eV (PAW, Γ point, dipole correction) then relaxed it for up to 12 steps, towards 0.12 eV/Å. Atoms tagged 0 stayed where the potentials put them, and those tagged 2 moved as one body. The undoped stacks' and crystalline oxides' values were calculated beforehand in the DFT code, with the same PAW files. A threshold shift is the vacuum step of a blank, which is the same stack with a layer of HfO₂, less this stack's. In trials with Tc alone, no chain of bonds joined the silica to the hafnia in 8 of 11 cells. The shift of such a cell is that of two separate faces with the oxide between them, and not of a bonded gate stack.", "check_against_measurements": "This method missed its check: for six elements, differences between mean shifts were 0.32 V off, where 0.25 was allowed and predicting no change gives 0.44. That supports a large change's direction, and not its size. The other quantities are unchecked. Measured with Sr alone, in other stacks: the most negative of five caps of unknown dose (Kirsch et al., Applied Physics Letters, 2008), whose shifts were 0.25 to 0.6 V in size (Sivasubramani et al., VLSI Symposium 2007). No measured shift was compared for Tc.", "limits": "There is no silicon channel, gate metal or fixed charge, and the layer was put at the interface by hand. The potentials have no explicit long-range electrostatics. PET-MAD's energies favour large dipoles more than r²SCAN's do, so it probably exaggerates differences between layers. The slab's free faces can set its gap. The melt's height is fixed by an assumed volume for each oxide, which the added thickness mostly repeats.", "note": "This is one small glass. Its step scatters from glass to glass by 0.6 to 1.2 V, depending on the layer, so only the mean of many is a prediction. A state's shares are as the DFT code divides it among the atoms, and another division would give other shares.", "zero_of_the_shifts": "The blank only adds HfO₂ to HfO₂, which should shift nothing, yet its vacuum step lies 0.26 ± 0.05 V from that of the stack with no layer, for an unknown cause. So the zero of these shifts is unsure by about that much, and those from the blank were mostly more negative than the measured ones.", "threshold_shift_of_all_cells_V": {"mean": -0.883, "standard_error": 0.09, "cells": 110, "mean_from_the_stack_with_no_layer": -0.602}, "r2SCAN": {"vacuum_step_hafnia_less_silica_eV": -1.515, "slab_gap_eV": 1.764, "highest_filled_state_shares": {"O": 0.96, "Si": 0.0, "Hf": 0.04, "Tc": 0.0, "Sr": 0.0}, "lowest_empty_state_shares": {"O": 0.48, "Si": 0.0, "Hf": 0.01, "Tc": 0.5, "Sr": 0.01}, "threshold_shift_V": 0.599, "largest_force_left_eV_per_angstrom": 0.093, "dopants": {"Sr": {"effective_coordination_number": 5.85, "oxygen_bond_angstrom": 2.57, "share_of_its_oxygens_on_Si": 0.29, "share_of_its_oxygens_on_Hf": 0.66}, "Tc": {"effective_coordination_number": 4.23, "oxygen_bond_angstrom": 1.755, "share_of_its_oxygens_on_Si": 0.0, "share_of_its_oxygens_on_Hf": 0.44}}, "Si_O_Si_bridges": 44, "oxygens_on_one_Si": 8, "O_O_bonds": 0}, "structure_from_the_learned_potentials": {"cell_angstrom": [10.5, 10.5, 30.0], "elements": "O O O O O O O O O O Si O O Si O Si O Si Si Si O O Si O Si Si O O O O O O O O O Si Si Si Si O O O O Si Si Si Si O O O O O O Si O Si Si Si O Si Si O O O Si O O O O O O O O O Hf O O Hf O O O O Hf Hf O Hf Hf O O O O O O O Hf Hf Hf O O O Hf O O O O Hf O O O O O Hf Hf O O O O Hf O O O Hf Hf O O Hf Hf O O O Hf O Hf O O Hf Hf O Hf O Hf O O O O O O Tc O O O Sr O O Sr O O Sr Tc O Sr Sr O O Sr", "tags": "111111010110011001101100110001111110100000001100101011010100010101000000212212122222111121121111122112211112221212222211212122112222211111212211111111111111111111111", "positions_angstrom": [[10.018, 5.177, 11.064], [6.23, 10.209, 13.321], [9.809, 9.819, 10.897], [1.411, 0.57, 9.989], [0.866, 4.85, 13.153], [3.624, 6.869, 13.571], [4.453, 9.65, 6.803], [8.402, 9.6, 14.988], [8.537, 1.467, 6.354], [8.26, 6.948, 10.557], [4.568, 7.267, 12.37], [7.376, 3.233, 5.041], [0.946, 4.693, 7.043], [3.726, 2.458, 12.529], [5.671, 0.272, 10.724], [6.876, 3.673, 8.964], [5.668, 2.308, 6.566], [5.097, 10.326, 12.176], [1.716, 2.149, 10.337], [7.638, 4.477, 6.082], [7.61, 4.552, 10.074], [6.979, 2.104, 9.415], [7.037, 1.801, 5.826], [3.736, 7.984, 8.862], [0.857, 3.2, 12.995], [0.018, 10.309, 9.555], [4.227, 7.091, 6.455], [0.634, 2.072, 6.634], [2.06, 8.692, 6.936], [8.834, 5.661, 13.447], [4.875, 3.411, 13.064], [4.31, 6.548, 10.9], [8.168, 8.674, 12.366], [0.665, 2.646, 11.473], [6.192, 7.034, 12.587], [10.15, 5.696, 7.067], [7.207, 7.714, 11.493], [1.544, 3.213, 7.372], [5.978, 0.838, 9.213], [6.539, 0.26, 5.449], [0.088, 8.867, 8.769], [5.784, 6.479, 8.432], [7.687, 3.846, 7.58], [4.573, 2.698, 7.692], [7.118, 0.055, 14.632], [4.999, 7.29, 9.623], [0.469, 8.68, 7.186], [9.09, 5.178, 5.941], [6.151, 8.235, 10.324], [5.279, 3.87, 8.607], [4.275, 8.911, 12.189], [10.352, 9.984, 6.411], [3.186, 2.484, 10.968], [9.779, 8.897, 12.24], [9.738, 0.863, 8.541], [10.135, 5.829, 12.575], [5.798, 6.813, 6.824], [8.88, 5.58, 10.018], [4.536, 1.378, 8.648], [9.944, 0.983, 6.941], [3.575, 8.362, 7.273], [5.726, 8.182, 17.163], [6.461, 5.6, 5.995], [5.665, 0.446, 18.292], [6.073, 9.755, 6.666], [3.976, 0.845, 12.765], [9.519, 5.755, 8.56], [6.605, 8.215, 6.514], [3.15, 3.108, 7.031], [6.627, 10.364, 8.082], [1.504, 2.949, 8.96], [10.481, 7.232, 6.669], [4.489, 1.298, 23.142], [4.372, 3.872, 16.728], [0.987, 8.019, 24.531], [0.984, 9.273, 22.948], [6.769, 8.126, 20.402], [6.236, 5.434, 23.431], [9.733, 2.876, 21.201], [0.989, 6.547, 23.143], [6.235, 4.06, 24.901], [7.983, 9.275, 22.948], [9.736, 5.436, 23.431], [4.488, 2.767, 24.533], [9.444, 8.19, 20.487], [1.048, 6.016, 20.488], [9.894, 0.671, 14.768], [7.487, 5.792, 18.732], [7.986, 6.55, 23.141], [1.63, 4.084, 16.671], [0.857, 9.794, 18.761], [0.99, 4.021, 22.951], [6.157, 5.614, 21.322], [6.637, 0.325, 21.323], [0.72, 9.338, 20.653], [1.03, 2.162, 20.906], [3.036, 3.448, 18.129], [2.738, 1.62, 24.959], [2.736, 4.061, 24.909], [8.136, 1.257, 19.413], [7.883, 2.153, 21.132], [9.732, 1.621, 24.958], [2.738, 6.871, 24.959], [4.581, 4.819, 18.996], [3.059, 2.906, 20.35], [7.906, 6.489, 20.501], [3.903, 9.169, 18.828], [6.236, 9.311, 24.906], [7.987, 1.303, 23.132], [4.487, 6.55, 23.139], [9.641, 5.12, 16.547], [9.734, 0.185, 23.432], [4.601, 4.195, 20.851], [6.235, 6.868, 24.958], [9.736, 6.871, 24.957], [4.493, 9.274, 22.946], [4.484, 4.022, 22.95], [2.736, 0.185, 23.431], [1.907, 7.756, 20.565], [7.873, 1.49, 14.489], [0.986, 1.298, 23.148], [1.081, 0.786, 17.564], [4.488, 8.019, 24.531], [9.76, 0.226, 21.284], [2.737, 9.312, 24.9], [7.986, 2.769, 24.527], [6.186, 4.578, 17.532], [6.073, 2.891, 20.706], [7.987, 4.027, 22.945], [6.241, 1.618, 24.956], [7.986, 8.019, 24.532], [9.735, 4.062, 24.902], [6.239, 0.182, 23.43], [2.858, 5.439, 21.339], [2.391, 2.815, 13.454], [7.709, 0.986, 17.454], [8.041, 9.67, 20.166], [8.041, 9.517, 18.194], [0.986, 2.771, 24.535], [7.112, 2.889, 17.306], [2.737, 5.433, 23.436], [9.732, 9.312, 24.903], [0.036, 9.815, 13.333], [2.176, 0.336, 21.2], [1.678, 4.91, 18.885], [6.285, 0.104, 16.026], [2.978, 1.495, 17.793], [4.843, 9.613, 17.424], [3.741, 9.748, 16.131], [1.163, 0.19, 15.613], [6.592, 5.519, 15.918], [4.423, 7.599, 20.817], [0.019, 6.499, 18.598], [9.613, 1.159, 16.79], [7.315, 3.953, 14.138], [1.338, 6.738, 16.206], [0.071, 7.44, 12.367], [4.431, 0.841, 20.297], [0.643, 5.543, 17.21], [10.305, 2.472, 13.946], [8.037, 7.469, 16.532], [3.408, 4.774, 14.708], [9.72, 5.65, 21.271], [0.774, 2.19, 19.011], [2.337, 9.112, 14.106]]}, "structure_after_r2SCAN": {"cell_angstrom": [10.5, 10.5, 30.0], "elements": "O O O O O O O O O O Si O O Si O Si O Si Si Si O O Si O Si Si O O O O O O O O O Si Si Si Si O O O O Si Si Si Si O O O O O O Si O Si Si Si O Si Si O O O Si O O O O O O O O O Hf O O Hf O O O O Hf Hf O Hf Hf O O O O O O O Hf Hf Hf O O O Hf O O O O Hf O O O O O Hf Hf O O O O Hf O O O Hf Hf O O Hf Hf O O O Hf O Hf O O Hf Hf O Hf O Hf O O O O O O Tc O O O Sr O O Sr O O Sr Tc O Sr Sr O O Sr", "tags": "111111010110011001101100110001111110100000001100101011010100010101000000212212122222111121121111122112211112221212222211212122112222211111212211111111111111111111111", "positions_angstrom": [[10.026, 5.232, 11.035], [6.066, 10.072, 13.246], [9.717, 9.805, 10.851], [1.366, 0.574, 10.036], [0.795, 4.89, 13.161], [3.491, 6.927, 13.495], [4.453, 9.65, 6.803], [8.188, 9.691, 14.962], [8.537, 1.467, 6.354], [8.197, 6.945, 10.548], [4.456, 7.301, 12.305], [7.376, 3.233, 5.041], [0.946, 4.693, 7.043], [3.664, 2.478, 12.517], [5.636, 0.266, 10.702], [6.876, 3.673, 8.964], [5.668, 2.308, 6.566], [4.96, 10.308, 12.1], [1.672, 2.164, 10.345], [7.638, 4.477, 6.082], [7.613, 4.545, 10.075], [6.979, 2.103, 9.416], [7.037, 1.801, 5.826], [3.736, 7.984, 8.862], [0.794, 3.243, 12.979], [-0.006, 10.307, 9.552], [4.227, 7.091, 6.455], [0.634, 2.072, 6.634], [2.06, 8.692, 6.936], [8.723, 5.677, 13.349], [4.805, 3.446, 13.04], [4.271, 6.507, 10.864], [8.088, 8.668, 12.35], [0.611, 2.69, 11.457], [6.076, 7.074, 12.575], [10.15, 5.696, 7.067], [7.133, 7.701, 11.489], [1.544, 3.213, 7.372], [5.978, 0.838, 9.213], [6.539, 0.26, 5.449], [0.088, 8.867, 8.769], [5.784, 6.479, 8.432], [7.687, 3.846, 7.58], [4.573, 2.698, 7.692], [6.932, 0.12, 14.483], [4.976, 7.269, 9.612], [0.469, 8.68, 7.186], [9.09, 5.178, 5.941], [6.102, 8.235, 10.313], [5.279, 3.87, 8.607], [4.107, 8.917, 12.045], [10.352, 9.984, 6.411], [3.137, 2.516, 10.959], [9.683, 8.902, 12.199], [9.738, 0.863, 8.541], [10.068, 5.851, 12.556], [5.798, 6.813, 6.824], [8.86, 5.594, 10.01], [4.536, 1.378, 8.648], [9.944, 0.983, 6.941], [3.575, 8.362, 7.273], [5.388, 8.454, 16.871], [6.461, 5.6, 5.995], [5.319, 0.777, 18.042], [6.073, 9.755, 6.666], [3.91, 0.87, 12.722], [9.519, 5.755, 8.56], [6.605, 8.215, 6.514], [3.15, 3.108, 7.031], [6.627, 10.364, 8.082], [1.504, 2.949, 8.96], [10.481, 7.232, 6.669], [3.988, 1.604, 22.919], [4.072, 3.896, 16.68], [0.486, 8.325, 24.308], [0.483, 9.579, 22.725], [6.304, 8.426, 20.191], [5.735, 5.741, 23.208], [9.24, 3.16, 20.979], [0.488, 6.854, 22.921], [5.734, 4.366, 24.678], [7.482, 9.581, 22.726], [9.235, 5.742, 23.208], [3.988, 3.074, 24.31], [8.991, 8.474, 20.321], [0.569, 6.353, 20.258], [9.684, 0.736, 14.646], [7.086, 6.024, 18.605], [7.485, 6.856, 22.918], [1.374, 4.467, 16.443], [0.414, 10.029, 18.609], [0.489, 4.328, 22.728], [5.663, 5.923, 21.118], [6.141, 0.652, 21.102], [0.255, 9.627, 20.495], [0.545, 2.461, 20.696], [2.59, 3.694, 17.974], [2.237, 1.926, 24.736], [2.235, 4.367, 24.687], [7.694, 1.551, 19.218], [7.381, 2.468, 20.909], [9.231, 1.927, 24.736], [2.238, 7.177, 24.736], [4.094, 5.178, 18.788], [2.597, 3.202, 20.153], [7.432, 6.787, 20.355], [3.578, 9.463, 18.542], [5.735, 9.617, 24.684], [7.486, 1.609, 22.91], [3.986, 6.856, 22.917], [9.432, 5.582, 16.244], [9.233, 0.491, 23.209], [4.115, 4.516, 20.623], [5.734, 7.175, 24.735], [9.236, 7.177, 24.734], [3.992, 9.58, 22.723], [3.983, 4.329, 22.727], [2.235, 0.491, 23.208], [1.465, 8.07, 20.401], [7.695, 1.523, 14.191], [0.485, 1.604, 22.925], [0.711, 0.992, 17.424], [3.987, 8.325, 24.308], [9.283, 0.522, 21.082], [2.236, 9.618, 24.677], [7.486, 3.075, 24.304], [5.816, 4.745, 17.403], [5.605, 3.23, 20.365], [7.486, 4.333, 22.722], [5.74, 1.924, 24.733], [7.485, 8.326, 24.309], [9.234, 4.369, 24.68], [5.738, 0.489, 23.208], [2.356, 5.736, 21.114], [2.323, 2.844, 13.436], [7.406, 1.245, 17.262], [7.584, 9.961, 19.995], [7.675, 9.781, 18.041], [0.486, 3.077, 24.312], [6.886, 3.16, 16.965], [2.236, 5.739, 23.213], [9.231, 9.618, 24.681], [-0.114, 9.86, 13.283], [1.712, 0.639, 21.003], [1.21, 5.209, 18.683], [6.047, 0.346, 15.83], [2.581, 1.728, 17.704], [4.56, 9.913, 17.16], [3.501, 10.124, 15.848], [0.882, 0.205, 15.579], [6.158, 5.702, 15.81], [3.952, 7.886, 20.551], [-0.268, 6.956, 18.326], [9.314, 1.386, 16.605], [7.171, 4.033, 14.156], [1.241, 7.123, 16.048], [0.01, 7.471, 12.39], [3.95, 1.121, 20.002], [0.413, 5.948, 16.987], [10.218, 2.534, 13.912], [7.713, 7.674, 16.516], [3.356, 4.849, 14.604], [9.248, 5.946, 21.051], [0.352, 2.497, 18.801], [2.065, 8.984, 14.108]]}, "run_times": ["melt and quench of 2 cells with the learned potential PET-MAD, 64 runs (165 atoms): 2,570 to 5,866 s each on 4 vCPUs (AMD EPYC, Intel Xeon).", "r²SCAN relaxation, 127 runs (165 atoms): 171 to 1,228 s each on 16 vCPUs (AMD EPYC, Intel Xeon).", "HSE06 single point, 4 runs (165 atoms): 699 to 2,235 s each on 16 vCPUs (AMD EPYC, Intel Xeon)."]}